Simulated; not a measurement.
{"formula": "K2HAsO4·6H2O", "space_group": "Cc", "property": "spin–orbit splittings at the band edges", "method": {"name": "r²SCAN with spin–orbit coupling", "program": "dft", "known_error": "In our tests on 11 semiconductors with no atom heavier than tellurium, r²SCAN's split-off energies were typically 5% under the measured ones (in Carrier and Wei, arXiv:cond-mat/0403409), while its gaps are usually too narrow, and its spin splittings have had only one test against measurement (Sakano et al., arXiv:1205.3005)."}, "notes": ["The bands, and so the gap, were made self-consistent with spin–orbit coupling, with no atom moved.", "Coordinates of k are in the reciprocal axes of the conventional cell.", "The remaining notes are on the crystal's structure and ground state.", "The gap in r²SCAN is typically 20 to 30% too narrow, by our tests."], "structure": {"cell": {"a": 9.191, "b": 9.359, "c": 12.602, "beta": 94.16}, "sites": [["K", "4a", 0, 0.1312, 0], ["K", "4a", 0.1235, 0.2521, 0.7133], ["H", "4a", 0.0234, 0.0426, 0.2749], ["H", "4a", 0.0865, 0.2119, 0.4627], ["H", "4a", 0.158, 0.4565, 0.4626], ["H", "4a", 0.2085, 0.4835, 0.0776], ["H", "4a", 0.2255, 0.1249, 0.4848], ["H", "4a", 0.2642, 0.3293, 0.9481], ["H", "4a", 0.2855, 0.1393, 0.1616], ["H", "4a", 0.3038, 0.1367, 0.3339], ["H", "4a", 0.3362, 0.143, 0.0469], ["H", "4a", 0.3594, 0.2079, 0.8979], ["H", "4a", 0.3678, 0.4692, 0.2637], ["H", "4a", 0.3983, 0.0633, 0.64], ["H", "4a", 0.4267, 0.0346, 0.3831], ["As", "4a", 0.0802, 0.339, 0.2497], ["O", "4a", 0.026, 0.3651, 0.3735], ["O", "4a", 0.1303, 0.141, 0.5121], ["O", "4a", 0.1486, 0.1741, 0.237], ["O", "4a", 0.1866, 0.4701, 0.2107], ["O", "4a", 0.2373, 0.4944, 0.004], ["O", "4a", 0.2632, 0.2288, 0.9241], ["O", "4a", 0.3665, 0.1093, 0.1187], ["O", "4a", 0.3804, 0.1277, 0.3917], ["O", "4a", 0.4214, 0.1637, 0.6629], ["O", "4a", 0.4681, 0.4586, 0.295]], "relaxed_in": "r²SCAN", "starting_structure": "a calculated one from the Materials Project"}, "values": {"r²SCAN_gap_without_the_coupling_eV": 5.06, "r²SCAN_gap_with_the_coupling_eV": 5.06, "valence_top_at": "zone-boundary point k = (0, 1, 0)", "conduction_bottom_at": "Γ", "valence_spin_splitting_meV": 0, "valence_spin_splitting_coefficient_α_eV_Å": "under 0.05", "conduction_spin_splitting_meV": 0, "conduction_spin_splitting_coefficient_α_eV_Å": "under 0.05"}, "ground_state": {"method": "r²SCAN", "program": "dft", "energy_above_hull_meV_per_atom": 0, "magnetic_order": "none"}, "notes_on_the_results": {"notes": ["Without the coupling, neither edge is a threefold level that lies clear of the other bands, so no split-off energy is given.", "Spins at the valence edge: the band's two branches lie within 1 meV of each other. Near the zone-boundary point k = (0, 1, 0) they have no splitting that is linear in k, or one with a coefficient under 0.05 eV Å.", "Spins at the conduction edge: the band's two branches lie within 1 meV of each other. Near Γ they have no splitting that is linear in k, or one with a coefficient under 0.05 eV Å."]}, "run_times": {"this_property": ["r²SCAN+SOC single point with band energies (52 atoms, 18 k-points, with a search for the band edges over many further k-points): 1.9 min on 16 vCPUs (AMD EPYC)."]}}